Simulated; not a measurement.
{"formula": "ZnS", "space_group": "F-43m", "property": "sound speeds, the Debye temperature, and rough estimates of the thermal conductivity", "method": {"name": "Christoffel's equation for sound, starting from the crystal as relaxed in revPBE", "program": "dft", "run_in": "revPBE", "by_quantity": ["Debye temperature, longitudinal speed of sound, transverse speed of sound: revPBE, from the elastic constants"], "in_general": "The elastic constants, from strained cells in the ground state's own method, give the speeds and the Debye temperature. Cahill's model gives the conductivity of a glass, and Slack's formula a rough one for the crystal, with no scattering calculated and the anharmonicity guessed from Poisson's ratio. In our test on 51 measured crystals, with r²SCAN's elastic constants, Slack's was typically off by a factor of 2.6, either way. The ground state's own program gives the stresses. Our own scripts fit the elastic constants to them, and apply the published formulas."}, "structure": {"cell": {"a": 5.493}, "sites": [["Zn", "4a", 0, 0, 0], ["S", "4c", 0.25, 0.25, 0.25]], "relaxed_in": "revPBE", "starting_structure": "a measured one from the Crystallography Open Database"}, "values": {"longitudinal_sound_speed_of_a_polycrystal_in_km/s": 5.23, "shear_sound_speed_of_a_polycrystal_in_km/s": 2.88, "Debye_mean_of_the_sound_speeds_in_km/s": 3.17, "highest_sound_speed_in_any_direction_in_km/s": 5.61, "lowest_sound_speed_in_any_direction_in_km/s": 2.27, "acoustic_impedance_of_a_polycrystal_in_MRayl": 20.4, "Debye_temperature_from_the_elastic_constants_in_K": 344, "least_lattice_thermal_conductivity_at_300_K_by_Cahill's_model_in_W/(m_K)": 0.74, "lattice_thermal_conductivity_at_300_K_by_Slack's_formula_in_W/(m_K)": 12.8}, "notes_on_the_results": {"notes": ["Sound, from the elastic constants by the DFT code's revPBE: in a polycrystal 5.23 km/s lengthwise and 2.88 in shear, from a bulk modulus of 63.9 GPa, a shear modulus of 32.3 GPa and a density of 3.91 g/cm³. Its acoustic impedance is 20.4 MRayl.", "The three waves' speeds in km/s are 4.82, 3.37 and 3.37 along a. Over all directions they range from 2.27 to 5.61.", "Debye temperature: 344 K, from a mean speed of 3.17 km/s, which is over the single crystal's directions and weights the slowest waves most.", "Cahill's model gives 0.74 W/(m K) at 300 K for the conductivity that its lattice would have as a glass, which is roughly the least that it could have.", "Slack's formula gives 13 W/(m K) at 300 K, for 2 atoms in the primitive cell and a Grüneisen parameter of 1.68, which is only guessed from Poisson's ratio, 0.28. No scattering of phonons was calculated."]}, "run_times": {"this_calculation": ["revPBE relaxation in a fixed cell for the elastic constants, 2 runs (2 atoms, 432 k-points, 3 steps): 9 to 10 s each on 4 vCPUs (Intel Xeon)."]}}